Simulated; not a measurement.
{"formula": "CeFe4P12", "space_group": "Im-3", "property": "self-trapping of a carrier as a small polaron", "of": {"carrier": "electron"}, "method": {"name": "r²SCAN supercell at one k-point, searched from several distortions in PBEsol, with the carrier's self-interaction avoided by taking its energy from an orbital of the distorted, neutral cell and its forces from a run with a twentieth of it", "program": "VASP 6.6.1, with our DFT code for the permittivities", "known_error": "In 34 cases in oxides and halides, of which only three were free holes, it agreed with measurement on whether a carrier traps itself."}, "notes": ["The remaining notes are on the crystal's structure and ground state.", "r²SCAN leaves the 4f electron of trivalent Ce at the Fermi level, which can make an insulator a metal. A partly filled 4f shell has several states in r²SCAN, and a calculation can end in one that is up to 0.1 eV per atom above the lowest."], "structure": {"cell": {"a": 7.761}, "sites": [["Ce", "2a", 0, 0, 0], ["Fe", "8c", 0.25, 0.25, 0.25], ["P", "24g", 0, 0.151, 0.3513]], "relaxed_in": "r²SCAN", "starting_structure": "a calculated one from the Materials Project"}, "values": {"trapping_energy_eV": 0.0}, "ground_state": {"method": "r²SCAN", "program": "our DFT code", "energy_above_hull_meV_per_atom": 0, "magnetic_order": "none"}, "notes_on_the_results": {"notes": ["The supercell has 68 atoms, and its images lie 11.0 Å apart. In that cell, at one mean-value k-point, away from Γ, VASP relaxed two starting distortions with PBEsol, in which none bound the electron, and then the likeliest of them with r²SCAN. In r²SCAN, at that k-point, the undistorted cell's lowest empty orbital is 86% on Ce and 11% on Fe, counting only what lies within spheres about the atoms, which would miss much of it if it is s-like.", "No self-trapped electron was found. From the likeliest starting structure it spread too far to count as localised in both functionals, even when the forces that it exerts on the atoms were artificially increased. So the trapping energy is given as 0. A large polaron, wider than the cell, isn't ruled out.", "A starting distortion around a single atom was calculated for Ce, and for no other element. Much of the conduction-band bottom lies on Ce, whose 4f levels r²SCAN puts too low, so the result is less certain than usual. The ions of Fe are kept low-spin, and the method hasn't been tested on them.", "The remaining notes are on the crystal's structure and ground state.", "At its size, the gap in r²SCAN is typically 20 to 40% too narrow, by our tests, and can be under half the real one."]}, "run_times": {"this_property": ["Our DFT code, r²SCAN single point (17 atoms, 4×4×4 k-mesh): 22 s on 4 vCPUs (Intel Xeon Platinum 8175M).", "Our DFT code, r²SCAN DFPT Γ-point phonons, permittivity and Born charges with their ground state (17 atoms, 6×6×6 k-mesh, 8×8×8 k-mesh for the field's response in a reduced basis): 9.9 min on 16 vCPUs (AMD EPYC).", "pydefect, finite-size charge corrections: 2 s on 4 vCPUs (AMD EPYC)."]}}